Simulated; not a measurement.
{"formula": "NbAl3", "space_group": "I4/mmm", "property": "core-level binding energy in X-ray photoemission", "of": {"line": "Nb 3d5/2"}, "method": {"name": "HSE06 without the valence electrons' spin–orbit coupling, with a core electron lifted to the Fermi level on one atom in a supercell of 36 atoms, and the valence electrons relaxed (ΔSCF)", "program": "dft", "known_error": "In our tests without moments, this calculation in HSE06 put 15 measured lines of elements past Ti too low by 0.4 to 2.8 eV, so only differences between one element's crystals should be set against measurements."}, "notes": ["The energies are the calculation's own, with no measured line to set their scale. In the supercell, the DFT code's search for a lower state of the electrons was off. Satellites, vibrations and surfaces are left out."], "values": {"binding_energy_from_the_fermi_level_eV": 201.58, "counted_from": "the Fermi level"}, "structure": {"cell": {"a": 3.834, "c": 8.578}, "sites": [["Nb", "2a", 0, 0, 0], ["Al", "2b", 0, 0, 0.5], ["Al", "4d", 0, 0.5, 0.25]], "relaxed_in": "r²SCAN", "starting_structure": "a calculated one from the Materials Project"}, "ground_state": {"method": "r²SCAN", "program": "dft", "energy_above_hull_meV_per_atom": 0, "magnetic_order": "none"}, "notes_on_the_results": {"notes": ["The same calculation in plain r²SCAN gives 203.05 eV. Part of that difference is the core's own, and alike in all of the element's crystals.", "The energies include −0.05 eV, by which a finer search of the k-points moves their zero in the ground state's own functional."]}, "run_times": {"this_property": ["HSE06 single point (4 atoms, 432 k-points): 22 s on 16 vCPUs (AMD EPYC).", "HSE06 ΔSCF core-level binding energy from a ground state and a spin-polarised core-hole run (36 atoms, 45 k-points): 8.2 min on 16 vCPUs (AMD EPYC).", "r²SCAN single point (4 atoms, 405 k-points): 9 s on 4 vCPUs (AMD EPYC).", "r²SCAN ΔSCF core-level binding energy from a ground state and a spin-polarised core-hole run (36 atoms, 45 k-points): 23 s on 16 vCPUs (AMD EPYC).", "Together these used 2.4 vCPU-hours."]}}